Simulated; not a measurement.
{"formula": "NbPd6Sb", "space_group": "P4/mmm", "property": "relaxed structure and formation energy", "method": {"name": "r²SCAN", "program": "dft", "known_error": "On alloys and other crystals with few anions or none in our tests, it missed measured formation enthalpies by 0.05 eV per atom and volumes by 1.5% on average. Its competing phases and elements may have used any of our builds. Put on one zero, their energies agreed within 0.13 meV per atom in nine of ten, but about one magnetic run in fifty ended in another state."}, "notes": ["A learned potential took the relaxation's first steps, and DFT finished it. No distortion of lower symmetry was looked for, except any that an order of spins or orbitals brings, so the crystal may be unstable against one.", "The values with spin–orbit coupling rest on a further run, with no atom moved. All the others leave it out.", "The hull is built from a list of measured and predicted phases of these elements, in the same method. Most of those were relaxed by a learned potential and then loosely by DFT, which in a few left the potential's cell as it was.", "In our tests the cohesive energies of 22 transition metals missed by 0.4 eV per atom on average, and a compound carries its elements' errors in proportion.", "The states at the Fermi level are averaged over about 0.1 eV.", "A label such as Pd1 counts that element's sites, in the structure's order.", "The formation energy is relative to bcc Nb, fcc Pd (ferromagnetic in r²SCAN, unlike the real metal; the moments lower that metal by about 10 meV per Pd atom) and rhombohedral Sb.", "Our list of phases has no other structure of this formula, so none was compared."], "values": {"formation_energy_eV_per_atom": -0.386, "energy_above_hull_meV_per_atom": 50, "cohesive_energy_eV_per_atom": 4.58, "band_gap_eV": 0.0, "states_at_fermi_level_per_eV_per_atom": 0.6, "unenhanced_sommerfeld_coefficient_mJ_per_K2_per_mol_of_atoms": 1.43, "density_g_per_cm3": 11.19, "volume_Å3_per_atom": 15.83, "magnetic_order": "none", "formation_energy_with_spin_orbit_eV_per_atom": -0.383, "band_gap_with_spin_orbit_eV": 0.0, "states_at_fermi_level_with_spin_orbit_per_eV_per_atom": 0.61, "dimensions_of_bonding": 3, "is_polar": false, "nearest_neighbours_Å": {"Nb–Pd": 2.75, "Pd–Pd": 2.75, "Pd–Sb": 2.81}, "neighbours": {"Nb": "12 Pd (8 at 2.75 and 4 at 2.81 Å) [cuboctahedron]", "Pd1": "8 Pd at 2.75 Å and 4 Nb at 2.81 Å [cuboctahedron]", "Pd2": "4 Sb at 2.81 Å and 8 Pd at 2.90 Å [cuboctahedron]", "Pd3": "2 Nb at 2.75 Å, 8 Pd (2 at 2.75, 4 at 2.81 and 2 at 2.90 Å) and 2 Sb at 2.90 Å [cuboctahedron]", "Sb": "12 Pd (4 at 2.81 and 8 at 2.90 Å) [cuboctahedron]"}, "shortest_distances_of_other_pairs_Å": {"Nb–Nb": 3.97, "Sb–Sb": 3.97}, "lowest_mixture_of_other_formulas": [{"formula": "Pd20Sb7", "space_group": "R-3", "share_of_atoms": 0.482, "formation_energy_eV_per_atom": -0.439, "structure_is_from": "the Materials Project"}, {"formula": "NbPd3", "space_group": "Pmmn", "share_of_atoms": 0.464, "formation_energy_eV_per_atom": -0.442, "structure_is_from": "the Materials Project"}, {"formula": "NbPd5", "space_group": "Cmmm", "share_of_atoms": 0.054, "formation_energy_eV_per_atom": -0.357, "structure_is_from": "Alexandria"}], "energy_above_that_mixture_meV_per_atom": 50}, "structure": {"cell": {"a": 3.97, "c": 8.034}, "sites": [["Nb", "1a", 0, 0, 0], ["Pd", "1c", 0.5, 0.5, 0], ["Pd", "1d", 0.5, 0.5, 0.5], ["Pd", "4i", 0, 0.5, 0.2362], ["Sb", "1b", 0, 0, 0.5]], "relaxed_in": "r²SCAN", "before_relaxation": {"source": "a calculated one from the Alexandria database", "space_group": "P4/mmm", "cell": {"a": 4.004, "c": 8.108}, "sites": [["Nb", "1a", 0, 0, 0], ["Pd", "1c", 0.5, 0.5, 0], ["Pd", "1d", 0.5, 0.5, 0.5], ["Pd", "4i", 0, 0.5, 0.2371], ["Sb", "1b", 0, 0, 0.5]]}}, "notes_on_the_results": {"notes": ["No lower state came from starting with parallel or opposed spins."]}, "run_times": {"relaxation_and_ground_state": ["The learned potential PET-MAD, first guess at the structure, which DFT may not use (8 atoms): 12 s on 4 vCPUs (AMD EPYC).", "r²SCAN single point, 10 runs: from 7 s (8 atoms, 64 k-points, spin-polarised) to 23 s (16 atoms, 150 k-points, spin-polarised, light settings) on 4 vCPUs (AMD EPYC), summing to 2.2 min.", "r²SCAN single point, 2 runs (16 atoms, spin-polarised, light settings): 10 s (196 k-points) and 12 s (150 k-points) on 16 vCPUs (AMD EPYC).", "r²SCAN relaxation (8 atoms, 294 k-points, 6 steps): 22 s on 4 vCPUs (AMD EPYC).", "r²SCAN single point with band energies (8 atoms, 384 k-points, bands at 164 k-points): 21 s on 4 vCPUs (AMD EPYC).", "r²SCAN single point with density of states (8 atoms, 144 k-points, 1,152-point k-mesh for the density of states): 19 s on 4 vCPUs (AMD EPYC).", "r²SCAN+SOC single point with density of states (8 atoms, 144 k-points, 1,152-point k-mesh for the density of states): 22 s on 16 vCPUs (AMD EPYC).", "Together these used 25 vCPU-minutes."]}}